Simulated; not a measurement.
{"formula": "HgFeCl14", "space_group": "C2", "property": "band gap", "method": {"name": "HSE06, without phonons or spin–orbit coupling, but for the values that name the coupling", "program": "dft", "known_error": "In our tests on 44 magnetic insulators of 3d metals, HSE06 missed the measured gap, mostly an edge of absorption, by 0.7 eV on average, and was usually too wide."}, "notes": ["Whether the gap is direct is judged in the zone of the magnetic cell, which is twice as large as the crystal's primitive cell and folds its bands.", "That is with the moments along c, and is only an estimate, since a magnet's band edges may be other states in the two methods.", "The remaining notes are on the crystal's structure and ground state.", "DFT overbinds the Cl₃⁻ ion. In our test of the free ion, Cl⁻ and Cl₂ bind by 1.07 eV in CCSD(T), but by 1.50 in r²SCAN and 1.29 in HSE06. So a crystal that holds it can seem more stable than it is, by about that difference for each ion. In our tests on three salts of Br₃⁻ and I₃⁻, which are measured from the solid halogens, r²SCAN and HSE06 differed by under 0.1 eV, against 0.6 to 0.7 for those of F₃⁻.", "r²SCAN+rVV10 can choose the wrong magnetic order, or give one to a crystal that really has none."], "caution": "The crystal's structure or ground state is in some doubt; see the notes after the results.", "structure": {"cell": {"a": 12.395, "b": 13.213, "c": 7.401, "beta": 124.59}, "sites": [["Hg", "2a", 0, 0, 0], ["Fe", "2a", 0, 0.5485, 0], ["Cl", "2b", 0, 0.3622, 0.5], ["Cl", "2b", 0, 0.8672, 0.5], ["Cl", "4c", 0.0439, 0.6151, 0.2941], ["Cl", "4c", 0.076, 0.8596, 0.8618], ["Cl", "4c", 0.1809, 0.4792, 0.1084], ["Cl", "4c", 0.1823, 0.241, 0.3214], ["Cl", "4c", 0.202, 0.3616, 0.5636], ["Cl", "4c", 0.1813, 0.1238, 0.098]], "relaxed_in": "r²SCAN+rVV10", "starting_structure": "a calculated one from the Alexandria database"}, "values": {"band_gap_eV": 1.12, "gap_type": "direct", "least_direct_gap_eV": 1.12, "band_gap_with_spin_orbit_eV": 1.11}, "ground_state": {"method": "r²SCAN+rVV10", "program": "dft", "energy_above_hull_meV_per_atom": 147, "band_gap_eV": 0.67, "band_gap_with_spin_orbit_eV": 0.65, "magnetic_order": "antiferromagnetic"}, "notes_on_the_results": {"notes": ["The gap with spin–orbit coupling is HSE06's, less the 0.01 eV that the coupling takes from the gap in r²SCAN+rVV10 on this structure.", "The remaining notes are on the crystal's structure and ground state.", "The crystal's relaxation moved far from the starting structure.", "Started from a learned potential's guess instead, DFT relaxes the crystal into another form, with space group C2 and 30.15 Å³ per atom, which is 8 meV per atom lower, and which the energy above the hull doesn't count.", "The spins lie 7.4 Å or more apart and hardly couple, so they would be paramagnetic at all but the lowest temperatures."]}, "run_times": {"this_property": ["HSE06 single point with band energies, 2 runs (32 atoms, 9 k-points, bands at 5 k-points, spin-polarised): 2.4 to 2.9 min each on 32 vCPUs (Intel Xeon).", "PBEsol+U single point, 2 runs (32 atoms, 4 k-points, spin-polarised): 28 to 37 s each on 4 vCPUs (Intel Xeon).", "PBEsol+U search for the lowest filling of the orbitals (32 atoms, 4 k-points, spin-polarised, light settings): 49 s on 4 vCPUs (Intel Xeon).", "Together these used 2.9 vCPU-hours."]}}